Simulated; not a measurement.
{"formula": "Y4Ru7Ge6", "space_group": "Im-3m", "property": "electric field gradients and quadrupole couplings", "method": {"name": "r²SCAN", "program": "dft", "known_error": "In our tests on 74 crystals, 83 quadrupole couplings of various elements lay typically 10% from the measured ones, and within 25% four times in five, though small ones can be far off."}, "notes": ["The gradients are for atoms at rest. Vzz is the tensor's principal value of largest size. A coupling is the size of eQVzz/h, for the isotope's tabulated quadrupole moment Q (Stone, IAEA, INDC(NDS)-0833, 2021). A site's number counts its element's sites in the structure's order."], "caution": "Some of these results are doubtful; see the notes after them.", "structure": {"cell": {"a": 8.333}, "sites": [["Y", "8c", 0.25, 0.25, 0.25], ["Ru", "2a", 0, 0, 0], ["Ru", "12d", 0.25, 0, 0.5], ["Ge", "12e", 0.3181, 0, 0]], "relaxed_in": "r²SCAN", "starting_structure": "a calculated one from the Alexandria database"}, "values": {"sites": {"Y": {"Vzz_1e21_V_per_m2": 10.4, "asymmetry": 0.0}, "Ru1": {"Vzz_1e21_V_per_m2": 0.0}, "Ru2": {"Vzz_1e21_V_per_m2": -0.85, "asymmetry": 0.0, "isotope": "101Ru", "quadrupole_coupling_size_MHz": 9.48, "highest_NQR_line_MHz": 2.84}, "Ge": {"Vzz_1e21_V_per_m2": 3.8, "asymmetry": 0.0, "Vzz_axis": "along ⟨100⟩ (towards a neighbouring Ru)", "isotope": "73Ge", "quadrupole_coupling_size_MHz": 18.0, "highest_NQR_line_MHz": 3.0}}}, "ground_state": {"method": "r²SCAN", "program": "dft", "energy_above_hull_meV_per_atom": 51, "magnetic_order": "none"}, "notes_on_the_results": {"notes": ["Among the atoms of Ge, Vzz lies along 3 different directions.", "By Löwdin's projections, Ge's p orbital along the axis of Vzz holds 0.92 electrons, and the two across it 1.00 each on average. These counts move charge from anions to cations, so they compare only between sites with like neighbours, and to about 0.03 electron. In our tests an imbalance of under 0.2 electron followed the gradient poorly.", "At Y and Ru2, a coarser mesh of k-points may change the gradient by up to a quarter, or by 0.04 × 10²¹ V/m² where it is small."]}, "run_times": {"this_property": ["r²SCAN single point with electric field gradients (17 atoms, 9×9×9 k-mesh): 10 s on 16 vCPUs (Intel Xeon).", "r²SCAN single point with electric field gradients (17 atoms, 7×7×7 k-mesh): 23 s on 4 vCPUs (Intel Xeon).", "r²SCAN single point (17 atoms, 7×7×7 k-mesh): 33 s on 4 vCPUs (Intel Xeon).", "Together these used 6.4 vCPU-minutes."]}}